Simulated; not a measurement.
{"formula": "Rb2HfMoN4", "space_group": "I-4", "property": "orbital make-up of the electronic states", "method": {"name": "r²SCAN, with Löwdin's projections of the states", "program": "our DFT code", "known_error": "In our tests on 61 crystals, our DFT code and VASP agreed within 0.05 eV on a centre and 1 point on a share nine times in ten, but another choice of orbitals often changes a share by 10 to 60% of itself, and typically moves a centre by 0.1 eV, or by 0.3 for an early metal's d and 0.7 for a metal's p."}, "notes": ["Our DFT code projects the states on free atoms' orbitals, made orthogonal by Löwdin's method, and our own script averages over energy, so counts and shares are approximate.", "A shell's centre is the mean energy of the middle 80% of its filled states, over all its element's atoms, and its marks are the means around their 10% and 90% points. Its count includes its share of the bonds, so a formally empty shell has one too.", "What a shell has below the lowest energy that is counted, as in the 2s bands of N, O and F, is left out, so its count can be short.", "Energies are from the valence-band top, and states are counted down to −12 eV, or −17 for Rb 4p. A shell may have gaps between its marks, so its centre is a mean and needn't be a level. Weight in a distant band can pull a mark far out, and the centre too.", "The shares of the highest filled and the lowest empty state are means over any states that are degenerate with them. Those within 0.3 eV can differ, since a flatter band nearby can outweigh that state.", "The rest of the states lies in shells that aren't named, such as most elements' outer s, or in no orbital, as between the atoms. Most metals' empty p shells aren't projected on, so their neighbours' counts and shares take in part of that weight.", "These states are calculated without spin–orbit coupling, which would split Hf 5d and Rb 4p.", "The remaining notes are on the crystal's structure and ground state.", "One of its competing phases is an azide, and r²SCAN makes azides too stable beside N₂. So an azide can seem stable though the real one would release energy by giving off N₂.", "The gap in r²SCAN is typically 20 to 30% too narrow, by our tests."], "values": {"filled_shells": {"Rb 4p": {"electrons_per_atom": 6.0, "centre_eV": -10.93, "lower_mark_eV": -11.3, "upper_mark_eV": -10.6}, "Hf 5d": {"electrons_per_atom": 2.2, "centre_eV": -2.55, "lower_mark_eV": -3.8, "upper_mark_eV": -1.0}, "Mo 4d": {"electrons_per_atom": 3.8, "centre_eV": -3.59, "lower_mark_eV": -4.1, "upper_mark_eV": -2.8}, "N 2p": {"electrons_per_atom": 4.2, "centre_eV": -2.1, "lower_mark_eV": -3.8, "upper_mark_eV": -0.5}}, "shares_within_0.3_eV_of_the_valence_band_top_percent": {"N 2p": 93, "Hf 5d": 2, "Mo 4d": 1, "the rest": 4}, "shares_within_0.3_eV_of_the_conduction_band_bottom_percent": {"Mo 4d": 47, "Hf 5d": 29, "N 2p": 14, "the rest": 10}, "shares_of_the_highest_filled_state_percent": {"N 2p": 97, "the rest": 3}, "shares_of_the_lowest_empty_state_percent": {"Mo 4d": 50, "Hf 5d": 36, "N 2p": 8, "the rest": 6}}, "structure": {"cell": {"a": 6.016, "c": 8.68}, "sites": [["Rb", "2a", 0, 0, 0], ["Rb", "2c", 0, 0.5, 0.25], ["Hf", "2b", 0, 0, 0.5], ["Mo", "2d", 0, 0.5, 0.75], ["N", "8g", 0.0944, 0.2637, 0.6296]], "relaxed_in": "r²SCAN", "starting_structure": "a calculated one from the Open Quantum Materials Database"}, "ground_state": {"method": "r²SCAN", "program": "our DFT code", "energy_above_hull_meV_per_atom": 8, "magnetic_order": "none"}, "notes_on_the_results": {"notes": ["The highest energy at which Rb 4p holds most of the states is −10.58 eV, and the next band begins 0.15 eV above that."]}, "run_times": {"this_property": ["Our DFT code, r²SCAN single point with density of states (8 atoms, 6×6×6 k-mesh, 13×13×13 k-mesh for the density of states): 43 s on 16 vCPUs (Intel Xeon)."]}}